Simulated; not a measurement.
{"formula": "SrIn2SnO6", "space_group": "R-3", "property": "refractive index and optical absorption", "method": {"name": "r²SCAN by independent particles, moved to HSE06's gap, without excitons, local fields, phonons or spin–orbit coupling", "program": "dft", "known_error": "In our tests on 54 crystals with direct gaps over 1.2 eV, it missed the refractive index measured below the gap by 3% on average, while Abbe numbers were about a quarter too high, and absorption near the edge was often only half the measured."}, "notes": ["The onsets share the error of HSE06's gap. In our tests on 31 oxides and halides of Zn, Cd, Ga, In, Ge, Sn or Sb, HSE06's gap was nearly always narrower than the measured one, by 0.55 eV on average.", "The remaining notes are on the crystal's structure and ground state.", "The gap in r²SCAN is typically 20 to 30% too narrow, by our tests."], "structure": {"cell": {"a": 5.532, "c": 17.629}, "sites": [["Sr", "3a", 0, 0, 0], ["In", "6c", 0, 0, 0.1859], ["Sn", "3b", 0, 0, 0.5], ["O", "18f", 0.0019, 0.3608, 0.7713]], "relaxed_in": "r²SCAN", "starting_structure": "a calculated one from the Open Quantum Materials Database"}, "values": {"refractive_index_at_long_wavelengths": 1.82, "electronic_permittivity": 3.32, "refractive_index_at_589_nm": 1.86, "refractive_index_at_589_nm_by_polarisation": {"across c": 1.89, "along c": 1.8}, "birefringence_at_long_wavelengths": 0.076, "birefringence_at_589_nm": 0.083, "abbe_number": 33, "onset_of_direct_absorption_at_1_per_μm_eV": 4.35, "onset_above_band_gap_eV": 0.44, "onset_of_direct_absorption_at_10_per_μm_eV": 4.84, "direct_absorption_at_589_nm_per_μm": 0, "efficiency_of_an_ideal_solar_cell_0.5_μm_thick_by_direct_absorption_percent": 0.0}, "ground_state": {"method": "r²SCAN", "program": "dft", "energy_above_hull_meV_per_atom": 68, "magnetic_order": "none"}, "notes_on_the_results": {"notes": ["Every transition is moved up by 0.97 eV, which makes the least direct gap 3.94 eV, as in HSE06. The band gap in HSE06 is 3.91 eV, and without phonons nothing is absorbed between the two.", "The transition across r²SCAN's least direct gap, at Γ, is forbidden or nearly so: its Kane energy 2|p|²/m is under 0.01 eV. The first transition at that point whose mean Kane energy is 1 eV or more lies 0.42 eV higher.", "Direct absorption that is under 1 per μm, but can still matter in a thick piece, begins at the least direct gap of 3.94 eV.", "The polarisations' onsets lie close together: their spread, from where one reaches 1 per μm to where all do, is 0.01 eV.", "Up to 11 eV, the mean ε₂, smoothed by 0.1 eV, has peaks of 2.5 at 7.5 eV and 4.5 at 9.5 eV."]}, "run_times": {"this_property": ["HSE06 single point with band energies (10 atoms, 4×4×4 k-mesh, bands at 2 k-points): 18 s on 16 vCPUs (AMD EPYC).", "r²SCAN single point with independent-particle optics (10 atoms, 100 k-points, 81 bands, k·p interpolation between the k-points): 34 s on 4 vCPUs (AMD EPYC).", "r²SCAN single point with independent-particle optics (10 atoms, 100 k-points, 1 k-point for the optics, 22 empty bands): 10 s on 4 vCPUs (AMD EPYC).", "Together these used 7.7 vCPU-minutes."]}}